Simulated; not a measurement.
{"formula": "Fe2MnSb", "space_group": "Fm-3m", "property": "Mössbauer parameters", "of": {"nucleus": "121Sb"}, "method": {"name": "r²SCAN", "program": "dft", "known_error": "In our tests its isomer shifts missed 16 measured ones by 0.5 mm/s on average, and its quadrupole couplings missed 83 measured ones of various elements, three of them Sb's, by 10% in the median."}, "notes": ["The parameters are for atoms at rest. Velocities are for the γ ray of 37.13 keV. The coupling is eQVzz, for the ground level's tabulated quadrupole moment Q of −543 mb (Stone, IAEA, INDC(NDS)-0833, 2021).", "The hyperfine field rests on the calculated magnetic order, leaves out its orbital and dipolar parts, and isn't given as a value. At Sb in Pd₂MnSb it was 15% too large (Phys. Rev. C 13, OSTI 7362589).", "The isomer shift is against InSb, from the density at the nucleus by a straight line that is fitted to the measured shifts of 16 sites. In our tests that line put InSb itself at +0.47 mm/s, and not at zero. How well it ranks similar crystals hasn't been tested.", "Spin–orbit coupling is left out, which can move the gradients at and beside Sb. In our tests it moved some heavy elements' by next to nothing, and Bi's in Bi₂Se₃ by over half.", "The gradients are those of the magnetic state, whose order, uneven filling of the orbitals or slight distortion can give a site a gradient or an asymmetry that the structure's symmetry forbids.", "The remaining notes are on the crystal's structure and ground state.", "r²SCAN puts the magnetic metals Cr, Fe and Co too low in energy beside many of their compounds, so one that has been made can seem unstable, most of all where that element is among its competing phases.", "A non-collinear magnetic order, of which none was calculated, may be lower.", "r²SCAN can give a metal moments that are too large, or that the real one lacks, and can choose the wrong order."], "caution": "The crystal's structure or ground state is in some doubt; see the notes after the results.", "structure": {"cell": {"a": 6.064}, "sites": [["Fe", "8c", 0.25, 0.25, 0.25], ["Mn", "4a", 0, 0, 0], ["Sb", "4b", 0.5, 0.5, 0.5]], "relaxed_in": "r²SCAN", "starting_structure": "a calculated one from the Alexandria database"}, "values": {"sites": {"Sb": {"isomer_shift_mm_per_s": 3.69, "quadrupole_coupling_mm_per_s": -0.95, "Vzz_1e21_V_per_m2": 2.16, "asymmetry": 0, "Vzz_axis": "along ⟨100⟩ (towards a neighbouring Mn)", "contact_hyperfine_field_T": null}}}, "ground_state": {"method": "r²SCAN", "program": "dft", "energy_above_hull_meV_per_atom": 282, "magnetic_order": "antiferromagnetic"}, "notes_on_the_results": {"notes": ["At Sb the calculation gives a contact hyperfine field of size 19.2 T.", "By Löwdin's projections, Sb's valence shell holds 1.54 s and 3.90 p electrons, of which the p orbital along the axis of Vzz holds 1.28 electrons, and the two across it 1.31 each on average. These counts move charge from anions to cations, so they compare only between sites with like neighbours, and to about 0.03 electron. In our tests an imbalance of under 0.2 electron followed the gradient poorly. In a few test crystals an s electron was worth about −19 mm/s of shift, and a p electron +1.", "The structure's symmetry would allow no gradient at Sb, but the magnetic order, or a distortion too slight to be shown, breaks that symmetry.", "The remaining notes are on the crystal's structure and ground state.", "In its magnetic order, a distortion strains the crystal by up to 1.3% and shifts atoms by up to 0.07 Å, which is averaged out in the structure that is given."]}, "run_times": {"this_property": ["r²SCAN single point with electric field gradients, 2 runs (8 atoms, spin-polarised): 59 s (1,694 k-points) and 1.9 min (3,528 k-points) on 16 vCPUs (AMD EPYC).", "r²SCAN single point (8 atoms, 768 k-points, spin-polarised): 4.0 min on 4 vCPUs (Intel Xeon).", "Together these used 62 vCPU-minutes."]}}